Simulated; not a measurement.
{"material": "monolayer MoSSe (S side down) on NbC(100)", "family": "contacts to monolayer semiconductors", "design": {"channel": "S-down-MoSSe", "contact": "NbC", "face": null}, "system": "monolayer MoSSe (S side down) on NbC(100)", "channel": "MoSSe (S side down)", "contact": "NbC", "contact_structure": "rock salt", "contact_face": "(100)", "method": "One unstrained sheet on a slab of the contact, relaxed in r²SCAN+rVV10 by our DFT code, with 0.1 eV of Gaussian smearing, from a structure that the learned potential PET-MAD had chosen and relaxed. The free sheet's HSE06 band edges, with spin–orbit shifts from r²SCAN in VASP, are placed by the electrostatic potential at the sheet's innermost atoms. The values are the cells' weighted mean.", "check_against_measurements": {"summary": "Against published spectra of 18 monolayers on clean conductors (such as those of Bruix et al.), hole barriers were 0.20 eV off (root mean square, and 0.64 at worst), and the change from one channel to another 0.13 eV off, while three monolayer transistors' electron barriers (Xing et al. and Liu et al.) were 0.16 to 0.63 eV under the calculated ones. The change from one contact to another is much less sure: in those spectra it was 0.23 eV off, no better than predicting no change (0.20), and in devices, mostly of thicker flakes that were calculated as one sheet, it was 0.34 eV off against 0.42, a gain that rests on one laboratory's series, with only 5 of 14 large calculated changes measured at half their size or more. One more measured contact gave no result, as its relaxation didn't settle. A later comparison, with one spectrum each of MoSSe, WSSe, PtTe₂, phosphorene, arsenene and PbI₂ (such as that of Sakano et al.), was worse: their hole barriers were 0.38 eV off (0.73 for phosphorene), and a change of channel 0.41 eV, against 0.73 for predicting none. Beyond those, only the dichalcogenides of Mo and W, PtSe₂, InSe and GaSe were compared. The other properties, the metallic compounds and most of the other contacts weren't.", "properties": {"electron barrier": {"bar": "missed, with an error of 0.23 eV in a change of contact in spectra, against 0.20 for predicting no change, though it met the bar in devices and, over all the spectra, for a change of channel", "least_change_taken_as_resolved": "0.45 eV"}, "hole barrier": {"bar": "missed, with an error of 0.23 eV in a change of contact in spectra, against 0.20 for predicting no change, though it met the bar in devices and, over all the spectra, for a change of channel", "least_change_taken_as_resolved": "0.45 eV"}}, "failed": {"a barrier's change between two contacts, against spectra": "an error in a change of 0.23 eV, against a bar of 0.40 and 0.20 for predicting no change, though it beat that against devices"}}, "limits": "This is an ideal, clean and static contact to an undoped sheet, unlike a metal that is evaporated straight onto one. The free sheet's edges are moved rigidly, which leaves out the contact's screening of the gap and the mixing of their states. Barriers read from transistors can be far lower. Only pure Fe, Co and Ni have spin, and no charge density wave is looked for, though a contact's free top layer can relax into one. The sheet can shift one thin slab's work function by up to about 0.3 eV.", "notes": ["its edges are moved with the potential at its middle, so once carriers enter a band that lies on one side, the barriers can be off by about 0.3 eV"], "caution": "Some of these results are doubtful; see the notes after them.", "definitions": "The electron barrier is the sheet's conduction edge less the Fermi level, and the hole barrier the Fermi level less its valence edge. The spacing is between the two facing planes of atoms. The work of separation parts the two without letting either relax.", "free_sheet": {"structure": "Janus 2H", "lattice_A": [3.237, 3.237], "ionisation_energy_eV": 6.376, "electron_affinity_eV": 4.429}, "values": {"electron_barrier_eV": 0.191, "hole_barrier_eV": 1.756, "work_function_of_slab_underside_eV": 3.754, "vacuum_level_change_on_adding_sheet_eV": 0.121, "rigid_work_of_separation_J_per_m2": 0.788, "spacing_between_outer_planes_A": 2.909}, "cells": [{"contact_thickness": "4 planes", "contact_strains": [0.0229, 0.0125], "area_A2": 72.58, "weight": 0.5, "values": {"electron_barrier_eV": 0.185, "hole_barrier_eV": 1.762, "work_function_of_slab_underside_eV": 3.719, "vacuum_level_change_on_adding_sheet_eV": 0.157, "rigid_work_of_separation_J_per_m2": 0.752, "spacing_between_outer_planes_A": 2.941}, "largest_force_eV_per_A": 0.02, "structure_from_learned_potential": {"cell_A": [[3.237, 0.0, 0.0], [0.0, 22.424, 0.0], [0.0, 0.0, 27.256]], "symbols": ["Mo", "S", "Se", "Mo", "S", "Se", "Mo", "S", "Se", "Mo", "S", "Se", "Mo", "S", "Se", "Mo", "S", "Se", "Mo", "S", "Se", "Mo", "S", "Se", "Nb", "Nb", "Nb", "Nb", "Nb", "Nb", "Nb", "C", "C", "C", "C", "C", "C", "C", "Nb", "Nb", "Nb", "Nb", "Nb", "Nb", "Nb", "C", "C", "C", "C", "C", "C", "C", "Nb", "Nb", "Nb", "Nb", "Nb", "Nb", "Nb", "C", "C", "C", "C", "C", "C", "C", "Nb", "Nb", "Nb", "Nb", "Nb", "Nb", "Nb", "C", "C", "C", "C", "C", "C", "C"], "positions_A": [[2.436, 20.931, 18.195], [2.488, 22.729, 16.565], [2.459, 22.893, 19.767], [4.08, 23.758, 18.048], [4.017, 25.643, 16.507], [4.05, 25.656, 19.702], [2.427, 26.607, 18.032], [2.49, 28.564, 16.578], [2.462, 28.42, 19.777], [4.085, 29.444, 18.15], [4.041, 31.423, 16.759], [4.059, 31.189, 19.971], [2.436, 32.239, 18.36], [2.464, 34.186, 16.952], [2.453, 34.0, 20.171], [4.073, 35.018, 18.534], [4.057, 36.88, 17.032], [4.063, 36.86, 20.256], [2.443, 37.79, 18.56], [2.462, 39.559, 16.938], [2.45, 39.728, 20.159], [4.068, 40.564, 18.412], [4.035, 42.304, 16.739], [4.056, 42.546, 19.948], [0.03, 19.228, 13.611], [-0.011, 16.021, 13.608], [-0.014, 12.81, 13.608], [0.03, 9.606, 13.611], [-0.049, 6.407, 13.617], [0.056, 3.206, 13.616], [-0.047, 0.005, 13.618], [1.624, 20.826, 13.779], [1.609, 17.622, 13.791], [1.624, 14.412, 13.797], [1.609, 11.203, 13.79], [1.618, 8.0, 13.783], [1.618, 4.802, 13.764], [1.615, 1.602, 13.762], [1.618, 20.822, 11.475], [1.618, 17.619, 11.475], [1.618, 14.416, 11.475], [1.618, 11.212, 11.475], [1.618, 8.009, 11.475], [1.618, 4.805, 11.475], [1.618, 1.602, 11.475], [0.0, 0.0, 11.55], [0.0, 19.221, 11.55], [0.0, 16.017, 11.55], [0.0, 12.814, 11.55], [0.0, 9.61, 11.55], [0.0, 6.407, 11.55], [0.0, 3.204, 11.55], [0.0, 0.0, 9.335], [0.0, 19.221, 9.335], [0.0, 16.017, 9.335], [0.0, 12.814, 9.335], [0.0, 9.61, 9.335], [0.0, 6.407, 9.335], [0.0, 3.204, 9.335], [1.618, 1.602, 9.241], [1.618, 20.822, 9.241], [1.618, 17.619, 9.241], [1.618, 14.416, 9.241], [1.618, 11.212, 9.241], [1.618, 8.009, 9.241], [1.618, 4.805, 9.241], [1.618, 1.602, 7.197], [1.618, 20.822, 7.197], [1.618, 17.619, 7.197], [1.618, 14.416, 7.197], [1.618, 11.212, 7.197], [1.618, 8.009, 7.197], [1.618, 4.805, 7.197], [0.0, 3.204, 7.0], [0.0, 0.0, 7.0], [0.0, 19.221, 7.0], [0.0, 16.017, 7.0], [0.0, 12.814, 7.0], [0.0, 9.61, 7.0], [0.0, 6.407, 7.0]]}, "structure_after_dft": {"cell_A": [[3.237, 0.0, 0.0], [0.0, 22.424, 0.0], [0.0, 0.0, 27.256]], "symbols": ["Mo", "S", "Se", "Mo", "S", "Se", "Mo", "S", "Se", "Mo", "S", "Se", "Mo", "S", "Se", "Mo", "S", "Se", "Mo", "S", "Se", "Mo", "S", "Se", "Nb", "Nb", "Nb", "Nb", "Nb", "Nb", "Nb", "C", "C", "C", "C", "C", "C", "C", "Nb", "Nb", "Nb", "Nb", "Nb", "Nb", "Nb", "C", "C", "C", "C", "C", "C", "C", "Nb", "Nb", "Nb", "Nb", "Nb", "Nb", "Nb", "C", "C", "C", "C", "C", "C", "C", "Nb", "Nb", "Nb", "Nb", "Nb", "Nb", "Nb", "C", "C", "C", "C", "C", "C", "C"], "positions_A": [[2.426, 20.91, 18.075], [2.503, 22.703, 16.446], [2.465, 22.891, 19.636], [4.086, 23.745, 17.908], [3.992, 25.641, 16.388], [4.032, 25.661, 19.561], [2.409, 26.623, 17.886], [2.498, 28.583, 16.448], [2.463, 28.433, 19.642], [4.086, 29.466, 18.008], [4.018, 31.459, 16.636], [4.043, 31.193, 19.849], [2.42, 32.26, 18.239], [2.457, 34.221, 16.868], [2.446, 33.987, 20.09], [4.066, 35.023, 18.457], [4.048, 36.884, 16.972], [4.054, 36.852, 20.2], [2.436, 37.784, 18.497], [2.457, 39.532, 16.865], [2.445, 39.73, 20.088], [4.061, 40.547, 18.324], [4.015, 42.266, 16.634], [4.043, 42.546, 19.843], [0.06, 19.228, 13.668], [-0.016, 16.022, 13.656], [-0.027, 12.808, 13.657], [0.068, 9.6, 13.669], [-0.092, 6.4, 13.675], [0.1, 3.202, 13.672], [-0.089, 0.004, 13.674], [1.623, 20.828, 13.761], [1.612, 17.624, 13.773], [1.626, 14.415, 13.779], [1.613, 11.205, 13.774], [1.622, 7.999, 13.762], [1.618, 4.8, 13.752], [1.616, 1.603, 13.752], [1.618, 20.822, 11.51], [1.618, 17.619, 11.51], [1.618, 14.416, 11.51], [1.618, 11.212, 11.51], [1.618, 8.009, 11.51], [1.618, 4.805, 11.51], [1.618, 1.602, 11.51], [0.0, 0.0, 11.605], [0.0, 19.221, 11.605], [0.0, 16.017, 11.605], [0.0, 12.814, 11.605], [0.0, 9.61, 11.605], [0.0, 6.407, 11.605], [0.0, 3.204, 11.605], [0.0, 0.0, 9.397], [0.0, 19.221, 9.397], [0.0, 16.017, 9.397], [0.0, 12.814, 9.397], [0.0, 9.61, 9.397], [0.0, 6.407, 9.397], [0.0, 3.204, 9.397], [1.618, 1.602, 9.278], [1.618, 20.822, 9.278], [1.618, 17.619, 9.278], [1.618, 14.416, 9.278], [1.618, 11.212, 9.278], [1.618, 8.009, 9.278], [1.618, 4.805, 9.278], [1.618, 1.602, 7.247], [1.618, 20.822, 7.247], [1.618, 17.619, 7.247], [1.618, 14.416, 7.247], [1.618, 11.212, 7.247], [1.618, 8.009, 7.247], [1.618, 4.805, 7.247], [0.0, 3.204, 7.093], [0.0, 0.0, 7.093], [0.0, 19.221, 7.093], [0.0, 16.017, 7.093], [0.0, 12.814, 7.093], [0.0, 9.61, 7.093], [0.0, 6.407, 7.093]]}}, {"contact_thickness": "5 planes", "contact_strains": [0.0229, 0.0125], "area_A2": 72.58, "weight": 0.5, "values": {"electron_barrier_eV": 0.198, "hole_barrier_eV": 1.75, "work_function_of_slab_underside_eV": 3.789, "vacuum_level_change_on_adding_sheet_eV": 0.084, "rigid_work_of_separation_J_per_m2": 0.824, "spacing_between_outer_planes_A": 2.878}, "largest_force_eV_per_A": 0.035, "structure_from_learned_potential": {"cell_A": [[3.237, 0.0, 0.0], [0.0, 22.424, 0.0], [0.0, 0.0, 29.485]], "symbols": ["Mo", "S", "Se", "Mo", "S", "Se", "Mo", "S", "Se", "Mo", "S", "Se", "Mo", "S", "Se", "Mo", "S", "Se", "Mo", "S", "Se", "Mo", "S", "Se", "Nb", "Nb", "Nb", "Nb", "Nb", "Nb", "Nb", "C", "C", "C", "C", "C", "C", "C", "Nb", "Nb", "Nb", "Nb", "Nb", "Nb", "Nb", "C", "C", "C", "C", "C", "C", "C", "Nb", "Nb", "Nb", "Nb", "Nb", "Nb", "Nb", "C", "C", "C", "C", "C", "C", "C", "Nb", "Nb", "Nb", "Nb", "Nb", "Nb", "Nb", "C", "C", "C", "C", "C", "C", "C", "Nb", "Nb", "Nb", "Nb", "Nb", "Nb", "Nb", "C", "C", "C", "C", "C", "C", "C"], "positions_A": [[2.44, 14.517, 20.424], [2.493, 16.317, 18.797], [2.463, 16.478, 21.998], [4.083, 17.344, 20.279], [4.02, 19.231, 18.742], [4.053, 19.241, 21.936], [2.43, 20.194, 20.268], [2.494, 22.15, 18.813], [2.466, 22.006, 22.014], [4.09, 23.029, 20.386], [4.046, 25.007, 18.994], [4.064, 24.775, 22.205], [2.441, 25.825, 20.594], [2.47, 27.77, 19.185], [2.459, 27.586, 22.404], [4.079, 28.602, 20.766], [4.064, 30.462, 19.261], [4.07, 30.447, 22.485], [2.45, 31.375, 20.787], [2.468, 33.142, 19.163], [2.456, 33.314, 22.384], [4.074, 34.148, 20.636], [4.04, 35.891, 18.967], [4.061, 36.129, 22.176], [0.054, 19.221, 15.859], [-0.047, 16.02, 15.861], [0.03, 12.819, 15.854], [-0.012, 9.614, 15.852], [-0.013, 6.402, 15.851], [0.028, 3.198, 15.853], [-0.048, -0.001, 15.86], [1.617, 20.818, 16.005], [1.615, 17.619, 16.003], [1.623, 14.419, 16.02], [1.608, 11.216, 16.037], [1.624, 8.005, 16.039], [1.609, 4.795, 16.034], [1.618, 1.592, 16.026], [1.618, 20.822, 13.736], [1.618, 17.619, 13.736], [1.618, 14.416, 13.736], [1.618, 11.212, 13.736], [1.618, 8.009, 13.736], [1.618, 4.805, 13.736], [1.618, 1.602, 13.736], [0.0, 0.0, 13.781], [0.0, 19.221, 13.781], [0.0, 16.017, 13.781], [0.0, 12.814, 13.781], [0.0, 9.61, 13.781], [0.0, 6.407, 13.781], [0.0, 3.204, 13.781], [0.0, 0.0, 11.516], [0.0, 19.221, 11.516], [0.0, 16.017, 11.516], [0.0, 12.814, 11.516], [0.0, 9.61, 11.516], [0.0, 6.407, 11.516], [0.0, 3.204, 11.516], [1.618, 1.602, 11.518], [1.618, 20.822, 11.518], [1.618, 17.619, 11.518], [1.618, 14.416, 11.518], [1.618, 11.212, 11.518], [1.618, 8.009, 11.518], [1.618, 4.805, 11.518], [1.618, 1.602, 9.317], [1.618, 20.822, 9.317], [1.618, 17.619, 9.317], [1.618, 14.416, 9.317], [1.618, 11.212, 9.317], [1.618, 8.009, 9.317], [1.618, 4.805, 9.317], [0.0, 3.204, 9.254], [0.0, 0.0, 9.254], [0.0, 19.221, 9.254], [0.0, 16.017, 9.254], [0.0, 12.814, 9.254], [0.0, 9.61, 9.254], [0.0, 6.407, 9.254], [0.0, 3.204, 7.2], [0.0, 0.0, 7.2], [0.0, 19.221, 7.2], [0.0, 16.017, 7.2], [0.0, 12.814, 7.2], [0.0, 9.61, 7.2], [0.0, 6.407, 7.2], [1.618, 4.805, 7.0], [1.618, 1.602, 7.0], [1.618, 20.822, 7.0], [1.618, 17.619, 7.0], [1.618, 14.416, 7.0], [1.618, 11.212, 7.0], [1.618, 8.009, 7.0]]}, "structure_after_dft": {"cell_A": [[3.237, 0.0, 0.0], [0.0, 22.424, 0.0], [0.0, 0.0, 29.485]], "symbols": ["Mo", "S", "Se", "Mo", "S", "Se", "Mo", "S", "Se", "Mo", "S", "Se", "Mo", "S", "Se", "Mo", "S", "Se", "Mo", "S", "Se", "Mo", "S", "Se", "Nb", "Nb", "Nb", "Nb", "Nb", "Nb", "Nb", "C", "C", "C", "C", "C", "C", "C", "Nb", "Nb", "Nb", "Nb", "Nb", "Nb", "Nb", "C", "C", "C", "C", "C", "C", "C", "Nb", "Nb", "Nb", "Nb", "Nb", "Nb", "Nb", "C", "C", "C", "C", "C", "C", "C", "Nb", "Nb", "Nb", "Nb", "Nb", "Nb", "Nb", "C", "C", "C", "C", "C", "C", "C", "Nb", "Nb", "Nb", "Nb", "Nb", "Nb", "Nb", "C", "C", "C", "C", "C", "C", "C"], "positions_A": [[2.413, 14.483, 20.273], [2.508, 16.278, 18.645], [2.462, 16.469, 21.83], [4.085, 17.326, 20.107], [3.974, 19.228, 18.592], [4.02, 19.244, 21.758], [2.395, 20.212, 20.089], [2.499, 22.18, 18.655], [2.459, 22.022, 21.844], [4.084, 23.061, 20.215], [4.003, 25.062, 18.847], [4.032, 24.78, 22.062], [2.407, 25.853, 20.456], [2.449, 27.818, 19.095], [2.437, 27.569, 22.318], [4.059, 28.61, 20.688], [4.04, 30.467, 19.204], [4.047, 30.437, 22.433], [2.428, 31.365, 20.728], [2.452, 33.101, 19.083], [2.438, 33.319, 22.306], [4.053, 34.122, 20.537], [3.996, 35.83, 18.834], [4.03, 36.129, 22.043], [0.156, 19.219, 15.948], [-0.144, 16.025, 15.951], [0.102, 12.823, 15.943], [-0.025, 9.615, 15.922], [-0.05, 6.403, 15.924], [0.115, 3.192, 15.944], [-0.147, -0.01, 15.95], [1.618, 20.815, 16.031], [1.612, 17.618, 16.03], [1.631, 14.418, 16.037], [1.598, 11.214, 16.05], [1.644, 8.007, 16.056], [1.602, 4.798, 16.053], [1.627, 1.592, 16.041], [1.618, 20.822, 13.811], [1.618, 17.619, 13.811], [1.618, 14.416, 13.811], [1.618, 11.212, 13.811], [1.618, 8.009, 13.811], [1.618, 4.805, 13.811], [1.618, 1.602, 13.811], [0.0, 0.0, 13.818], [0.0, 19.221, 13.818], [0.0, 16.017, 13.818], [0.0, 12.814, 13.818], [0.0, 9.61, 13.818], [0.0, 6.407, 13.818], [0.0, 3.204, 13.818], [0.0, 0.0, 11.582], [0.0, 19.221, 11.582], [0.0, 16.017, 11.582], [0.0, 12.814, 11.582], [0.0, 9.61, 11.582], [0.0, 6.407, 11.582], [0.0, 3.204, 11.582], [1.618, 1.602, 11.586], [1.618, 20.822, 11.586], [1.618, 17.619, 11.586], [1.618, 14.416, 11.586], [1.618, 11.212, 11.586], [1.618, 8.009, 11.586], [1.618, 4.805, 11.586], [1.618, 1.602, 9.372], [1.618, 20.822, 9.372], [1.618, 17.619, 9.372], [1.618, 14.416, 9.372], [1.618, 11.212, 9.372], [1.618, 8.009, 9.372], [1.618, 4.805, 9.372], [0.0, 3.204, 9.339], [0.0, 0.0, 9.339], [0.0, 19.221, 9.339], [0.0, 16.017, 9.339], [0.0, 12.814, 9.339], [0.0, 9.61, 9.339], [0.0, 6.407, 9.339], [0.0, 3.204, 7.263], [0.0, 0.0, 7.263], [0.0, 19.221, 7.263], [0.0, 16.017, 7.263], [0.0, 12.814, 7.263], [0.0, 9.61, 7.263], [0.0, 6.407, 7.263], [1.618, 4.805, 7.102], [1.618, 1.602, 7.102], [1.618, 20.822, 7.102], [1.618, 17.619, 7.102], [1.618, 14.416, 7.102], [1.618, 11.212, 7.102], [1.618, 8.009, 7.102]]}}], "notes_on_the_results": {"notes": ["in the first cell, the atoms of the sheet's lowest plane lie from 2.67 to 3.26 Å over the contact's top plane, and the barriers are means over places that differ by up to 0.05 eV", "in the second cell, the atoms of the sheet's lowest plane lie from 2.60 to 3.21 Å over the contact's top plane, and the barriers are means over places that differ by up to 0.05 eV", "the sheet is polar, so its ionisation energy and affinity are those of the side that faces the contact; on the free sheet's far side the vacuum level differs from that side's by −0.74 eV, in r²SCAN", "in the slab's own method the sheet's conduction edge lies at +0.04 eV from the Fermi level, so with 0.1 eV of smearing electrons enter that band and hold the Fermi level there; the electron barrier uses HSE06's edge with its spin–orbit shift, which lies at +0.16 eV from that one", "some of the sheet's atoms lie about a bond's length from the contact's, so mixed states may lie in its gap"]}, "run_times": ["starting structure from the learned potential PET-MAD, 2 runs (80 to 94 atoms): 40 to 44 s each on 16 vCPUs (Intel Xeon).", "r²SCAN+rVV10 relaxation in our DFT code, 2 runs (80 to 94 atoms): 781 to 1,344 s each on 16 vCPUs (Intel Xeon).", "r²SCAN+rVV10 single point in our DFT code, 2 runs (80 to 94 atoms): 118 to 236 s each on 60 vCPUs (AMD EPYC).", "r²SCAN+rVV10 single points on the whole and its two parts in our DFT code, 2 runs (80 to 94 atoms): 289 to 336 s each on 16 vCPUs (AMD EPYC, Intel Xeon)."]}